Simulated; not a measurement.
{"formula": "Rh3Ga4", "space_group": "R-3m", "property": "electric field gradients and quadrupole couplings", "method": {"name": "r²SCAN", "program": "dft", "known_error": "In our tests on 74 crystals, 83 quadrupole couplings of various elements lay typically 10% from the measured ones, and within 25% four times in five, though small ones can be far off."}, "notes": ["The gradients are for atoms at rest. Vzz is the tensor's principal value of largest size. A coupling is the size of eQVzz/h, for the isotope's tabulated quadrupole moment Q (Stone, IAEA, INDC(NDS)-0833, 2021). A site's number counts its element's sites in the structure's order."], "caution": "Some of these results are doubtful; see the notes after them.", "values": {"sites": {"Rh1": {"Vzz_1e21_V_per_m2": -0.67, "asymmetry": 0.0}, "Rh2": {"Vzz_1e21_V_per_m2": -1.17, "asymmetry": 0.0}, "Ga1": {"Vzz_1e21_V_per_m2": -7.04, "asymmetry": 0.0, "Vzz_axis": "along c (towards a neighbouring Rh)", "isotope": "69Ga", "quadrupole_coupling_size_MHz": 29.1, "highest_NQR_line_MHz": 14.5}, "Ga2": {"Vzz_1e21_V_per_m2": 6.45, "asymmetry": 0.0, "Vzz_axis": "along c (towards a neighbouring Rh)", "isotope": "69Ga", "quadrupole_coupling_size_MHz": 26.7, "highest_NQR_line_MHz": 13.3}}}, "structure": {"cell": {"a": 4.203, "c": 20.322}, "sites": [["Rh", "3a", 0, 0, 0], ["Rh", "6c", 0, 0, 0.253], ["Ga", "6c", 0, 0, 0.1298], ["Ga", "6c", 0, 0, 0.382]], "relaxed_in": "r²SCAN", "starting_structure": "a calculated one from the Alexandria database"}, "ground_state": {"method": "r²SCAN", "program": "dft", "energy_above_hull_meV_per_atom": 33, "magnetic_order": "none"}, "notes_on_the_results": {"notes": ["By Löwdin's projections, Ga1's p orbital along the axis of Vzz holds 0.78 electrons, and the two across it 0.64 each on average; Ga2's p orbital along the axis of Vzz holds 0.62 electrons, and the two across it 0.74 each on average. These counts move charge from anions to cations, so they compare only between sites with like neighbours, and to about 0.03 electron. In our tests an imbalance of under 0.2 electron followed the gradient poorly.", "At Rh1 and Rh2, a coarser mesh of k-points may change the gradient by up to a quarter, or by 0.04 × 10²¹ V/m² where it is small."]}, "run_times": {"this_property": ["r²SCAN single point with electric field gradients (7 atoms, 4,000 k-points): 12 s on 16 vCPUs (AMD EPYC).", "r²SCAN single point with electric field gradients (7 atoms, 2,048 k-points): 21 s on 4 vCPUs (AMD EPYC).", "r²SCAN single point (7 atoms, 864 k-points): 18 s on 4 vCPUs (AMD EPYC).", "Together these used 5.8 vCPU-minutes."]}}